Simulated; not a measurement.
{"formula": "IrNb4Se10", "space_group": "P-1", "property": "plasma frequency and Fermi velocity", "method": {"name": "r²SCAN+rVV10", "program": "The DFT code and BoltzTraP2 26.3.1", "known_error": "In our tests on 28 metals, its plasma frequencies missed the measured ones by 13% in the median and were mostly too high, most of all in the magnets Fe and FeSn, at 1.7 and 2.6 times the measured."}, "notes": ["BoltzTraP2 interpolated the bands from 856 irreducible k-points. The sums over the Fermi surface are at 300 K, without spin–orbit coupling. The plasma frequency is Drude's, unscreened. All electrons are taken to have one mean free path λ, which isn't calculated. Correlations that make electrons heavier are left out."], "caution": "The crystal's structure or ground state is in some doubt; see the notes after the results.", "values": {"plasma_frequency_eV": 1.38, "rms_fermi_velocity_1e5_m_per_s": 2.13, "resistivity_times_mean_free_path_1e-16_ohm_m2": 59.5, "lowest_plasma_frequency_eV": 0.41, "highest_plasma_frequency_eV": 2.18, "resistivity_times_mean_free_path_along_best_axis_1e-16_ohm_m2": 25.3, "resistivity_times_mean_free_path_along_worst_axis_1e-16_ohm_m2": 445}, "structure": {"cell": {"a": 6.052, "b": 7.242, "c": 8.811, "alpha": 69.82, "beta": 69.91, "gamma": 88.4}, "sites": [["Ir", "1a", 0, 0, 0], ["Nb", "2i", 0.2407, 0.4056, 0.5934], ["Nb", "2i", 0.3281, 0.8034, 0.2046], ["Se", "2i", 0.0612, 0.7502, 0.5073], ["Se", "2i", 0.0979, 0.6455, 0.0916], ["Se", "2i", 0.2802, 0.1594, 0.0866], ["Se", "2i", 0.3299, 0.0524, 0.7145], ["Se", "2i", 0.4891, 0.5523, 0.7125]], "relaxed_in": "r²SCAN+rVV10", "starting_structure": "a calculated one from the Materials Project"}, "ground_state": {"method": "r²SCAN+rVV10", "program": "dft", "energy_above_hull_meV_per_atom": 70, "magnetic_order": "none", "kind_of_order_is_decided_in_this_method": false}, "notes_on_the_results": {"notes": ["The plasma frequency is 2.18 eV at 12° from [01−1], 0.87 at 8° from a and 0.41 at 12° from [011], with a root mean square of 1.38. On their own k-mesh, these sums have 0.36 states per eV and atom at the Fermi level.", "The resistivity times λ is 25.3 × 10⁻¹⁶ Ω m² at 12° from [01−1], 115 at 7° from a and 445 at 12° from [011], with a harmonic mean of 59.5.", "The remaining notes are on the crystal's structure and ground state.", "The magnetic order is undecided, since the lowest states are too close to rank with confidence."]}, "run_times": {"this_property": ["r²SCAN+rVV10 single point with band energies, 5 runs (15 atoms, 175 k-points): from 26 s (bands at 122 k-points) to 90 s (bands at 856 k-points) on 16 vCPUs, summing to 4.2 min.", "BoltzTraP2, band interpolation and Boltzmann transport, 3 runs (15 atoms, 3 bands): from 2 s (122 irreducible k-points) to 3 s (856 irreducible k-points) on 4 vCPUs (AMD EPYC), summing to 7 s.", "Together these used 68 vCPU-minutes."]}}